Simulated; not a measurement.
{"formula": "TbN", "space_group": "Fm-3m", "property": "the elastic constants, and the bulk, shear and Young's moduli, in HSE06", "method": {"name": "small strains in HSE06, starting from the crystal as relaxed in HSE06", "program": "dft", "run_in": "HSE06", "as_run": ["The DFT code strained the relaxed crystal in HSE06. Its stresses are corrected for a coarse k-mesh by runs of r²SCAN."], "in_general": "The crystal is relaxed in HSE06, with D3 dispersion if its ground state is in HSE06+D3 or has layers, chains or molecules, and strained slightly along each independent direction, in its magnetic order. Each cell's atoms are relaxed on a coarse k-mesh, and r²SCAN's change of stress on a fine one corrects for that, except in magnetic, correlated or nearly gapless insulators. The moduli are Hill's means at 0 K. The DFT code relaxes the crystal and each strained cell's atoms, and gives the stresses. Our own scripts combine them and fit the constants.", "caveats": ["Those differ slightly, which adds to the error of any difference between the runs, and can by itself fail a check.", "Our PAW files hold the 4f electrons of Tb in the core, as those of a trivalent ion, so its 4f moments and levels are left out unless a method treats that shell by name."]}, "notes": ["The DFT code strained the relaxed crystal in HSE06. Its stresses are corrected for a coarse k-mesh by runs of r²SCAN."], "values": {"bulk_modulus_in_HSE06_in_GPa": 171, "shear_modulus_in_HSE06_in_GPa": 130, "Young's_modulus_in_HSE06_in_GPa": 311}, "structure": {"cell": {"a": 4.921}, "sites": [["Tb", "4a", 0, 0, 0], ["N", "4b", 0.5, 0.5, 0.5]], "relaxed_in": "HSE06", "starting_structure": "a measured one from the Crystallography Open Database"}, "notes_on_the_results": {"notes": ["Elastic constants in GPa (atoms relaxed under strains of about 1%): C₁₁ = 344, C₁₂ = 84.2, C₄₄ = 130.", "A polycrystal, by Hill's mean: bulk modulus 171 GPa, shear modulus 130 GPa, Young's modulus 311 GPa, Poisson's ratio 0.20.", "Held at HSE06's lattice and not its own, and with its atoms relaxed, r²SCAN gives a bulk modulus of 174 GPa and a shear modulus of 130 GPa."]}, "run_times": {"this_calculation": ["r²SCAN relaxation in a fixed cell for the elastic constants (2 atoms, 23×23×23 k-mesh, 1 step): 8 s on 4 vCPUs (AMD EPYC).", "r²SCAN relaxation in a fixed cell for the elastic constants, 2 runs (2 atoms, 23×23×23 k-mesh, 1 step): 6 s each on 16 vCPUs (AMD EPYC).", "HSE06 relaxation in a fixed cell for the elastic constants, 2 runs (2 atoms, 7×7×7 k-mesh, 1 step): 7 to 11 s each on 16 vCPUs.", "r²SCAN single point for the elastic constants, 2 runs (2 atoms, 7×7×7 k-mesh): 3 to 6 s each on 4 vCPUs.", "r²SCAN single point for the elastic constants, 2 runs (2 atoms, 23×23×23 k-mesh): 22 to 24 s each on 4 vCPUs (Intel Xeon).", "Together these used 12 vCPU-minutes."]}}